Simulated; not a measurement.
{"formula": "Cs2Ce2PaSe6", "space_group": "C2/m", "property": "refractive index and optical absorption", "method": {"name": "r²SCAN+rVV10 by independent particles, moved to HSE06's gap, without excitons, local fields, phonons or spin–orbit coupling", "program": "dft", "known_error": "We have no test on magnets, and in our tests on 54 other crystals with direct gaps over 1.2 eV, it missed the refractive index measured below the gap by 3% on average."}, "notes": ["Spin–orbit coupling, which is left out, splits a partly filled f shell, and may change the gap and this spectrum markedly.", "The onsets share the error of HSE06's gap. We have no test on such magnets, and in our tests on four magnetic dioxides of actinides HSE06 missed the measured gap by 0.3 eV on average.", "Coordinates of k are in the reciprocal axes of the conventional cell.", "The remaining notes are on the crystal's structure and ground state.", "Few compounds of Pa have been made, so a missing competing phase is likelier than usual.", "r²SCAN leaves the 4f electron of trivalent Ce at the Fermi level, which can make an insulator a metal. A partly filled 4f shell has several states in r²SCAN, and a calculation can end in one that is up to 0.1 eV per atom above the lowest.", "A partly filled 5f shell has several states in r²SCAN, and a calculation can end in one that is up to 0.1 eV per atom above the lowest, with another gap and another ranking of the magnetic orders.", "r²SCAN puts the filled 5f levels of protactinium too high and the empty ones too low, so the real gap may be much wider than r²SCAN's.", "With spin–orbit coupling a gap in r²SCAN+rVV10 is usually too narrow, so it needn't be nearer the real one than the gap without.", "r²SCAN+rVV10 can choose the wrong magnetic order, or give one to a crystal that really has none."], "caution": "Some of these results are doubtful; see the notes after them.", "values": {"refractive_index_at_long_wavelengths": 2.15, "electronic_permittivity": 4.64, "refractive_index_at_589_nm": 2.35, "refractive_index_at_589_nm_by_polarisation": {"perpendicular to the ab plane": 2.15, "along b": 2.44, "along a": 2.46}, "birefringence_at_long_wavelengths": 0.152, "birefringence_at_589_nm": 0.312, "abbe_number": null, "onset_of_direct_absorption_at_1_per_μm_eV": 2.15, "onset_above_band_gap_eV": 0.02, "onset_of_direct_absorption_at_10_per_μm_eV": 4.18, "direct_absorption_at_589_nm_per_μm": 0, "efficiency_of_an_ideal_solar_cell_0.5_μm_thick_by_direct_absorption_percent": 15.6}, "structure": {"cell": {"a": 7.498, "b": 12.931, "c": 8.81, "beta": 106.78}, "sites": [["Cs", "4g", 0, 0.17, 0], ["Ce", "4h", 0, 0.3338, 0.5], ["Pa", "2c", 0, 0, 0.5], ["Se", "4i", 0.2573, 0, 0.3134], ["Se", "8j", 0.2242, 0.1613, 0.6865]], "relaxed_in": "r²SCAN+rVV10", "starting_structure": "a calculated one from the Alexandria database"}, "ground_state": {"method": "r²SCAN+rVV10", "program": "dft", "energy_above_hull_meV_per_atom": 15, "magnetic_order": "ferrimagnetic", "kind_of_order_is_decided_in_this_method": false}, "notes_on_the_results": {"notes": ["Every transition is moved up by 1.22 eV, which makes the least direct gap 2.14 eV, as in HSE06. That is also its band gap, to within 0.02 eV.", "The transition across r²SCAN+rVV10's least direct gap, at the zone-boundary point k = (0.5, 0.5, −0.5), is forbidden or nearly so: its Kane energy 2|p|²/m is under 0.01 eV. The first transition at that point whose mean Kane energy is 1 eV or more lies 2.22 eV higher.", "Some polarisation reaches 1 per μm at 2.14 eV, and at 2.58 eV all of them do, a spread of 0.44 eV. The first polarisation lies along a and the last nearly perpendicular to the ab plane, 82° apart. In between, the strongest absorption falls back to 1.7 per μm, at 2.44 eV.", "Up to 9 eV, the mean ε₂, smoothed by 0.1 eV, has peaks of 0.60 at 2.3 eV, 6.3 at 4.8 eV and 7.6 at 7.8 eV.", "The mean index rises by 0.0265 from 656 to 486 nm, for an Abbe number of 51.4, which doesn't count, since the crystal absorbs at or near those wavelengths.", "Sunlight (AM1.5G) offers 11.8 mA/cm² above the band gap of 2.13 eV, of which a film 500 nm thick on a mirror, with no reflection at its front, absorbs 9.3. With only the radiative loss of a perfect absorber with that gap, a film's efficiency would be 15.6%. That is as uncertain as the absorption near the edge.", "The shift exceeds the gap that it corrects, so the strength of the absorption near the edge is uncertain. Where that absorption is strong, the index is uncertain too, even at long wavelengths. In a magnet one shift for all transitions is crude, and those within an ion's own shell, which colour many such crystals, are missing. With Pa, spin–orbit coupling could lower the edge by anything from almost nothing to about 1.2 eV, and no value from this spectrum is corrected for that. If p, d or f levels of Pa form a band edge, spin–orbit coupling mixes them, which can brighten a weak or forbidden transition, though not one that parity forbids, and can shrink the spread between polarisations. r²SCAN+rVV10 misplaces the f levels of Ce and Pa, so the transitions from or to them are unreliable.", "The remaining notes are on the crystal's structure and ground state.", "The ground state's moments on protactinium are the spins alone, without the orbital moments that spin–orbit coupling brings. The real moments on protactinium, and their order, may be quite different, or they may vanish.", "The magnetic order is undecided, since the lowest states are too close to rank with confidence."]}, "run_times": {"this_property": ["HSE06 single point with band energies, 2 runs (11 atoms, 3×3×3 k-mesh, bands at 6 k-points, spin-polarised): 8.3 to 15 min each on 16 vCPUs (Intel Xeon).", "PBEsol+U single point, 2 runs (11 atoms, 8 k-points, spin-polarised): 32 s to 3.5 min each on 4 vCPUs (Intel Xeon).", "PBEsol+U search for the lowest filling of the orbitals (11 atoms, 8 k-points, spin-polarised, light settings): 56 s on 4 vCPUs (Intel Xeon).", "r²SCAN+rVV10 single point with independent-particle optics, 2 runs (11 atoms, 100 k-points, spin-polarised): 2.6 min (1 k-point for the optics, 56 empty bands) and 16 min (106 empty bands, k·p interpolation between the k-points) on 16 vCPUs (Intel Xeon).", "Together these used 12 vCPU-hours."]}}